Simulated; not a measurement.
{"formula": "NdFeO3", "space_group": "Pnma", "property": "relaxed structure and ground state", "method": {"name": "PBE+D3", "program": "our DFT code", "in_general": "The crystal is relaxed with density functional theory in our DFT code, a plane-wave PAW code, using PBE+D3, with spin. That is PBE, a GGA functional, with the D3(BJ) correction for dispersion forces. DFT starts from a learned potential's guess (PET-MAD or PET-OMat) where that lies near the starting structure, and from the starting structure too where the guess goes far. A few collinear magnetic orders are tried wherever a moment survives, and the relaxation keeps the starting symmetry unless such an order lowers it. All this is at 0 K, for perfectly ordered crystals, without zero-point energy, spin–orbit coupling or a Hubbard U.", "caveats": ["Holding 4f in the core can leave false steps in formation energy against La and Lu, which keep it in the valence. We haven't measured them in PBE+D3. A frozen 4f shell overstates the lanthanides' contraction. In our r²SCAN tests against measured cells, insulators' volumes were typically 2% too large with Pr or Nd and 1 to 2% too small with Dy to Tm, against 0.5% too large with Y, La or Lu.", "Our PAW files hold the 4f electrons of Nd in the core, as those of a trivalent ion, so its 4f moments and levels are left out unless a method treats that shell by name."]}, "notes": ["Nd is calculated as trivalent, with its 4f electrons held in the core, so their moment and levels are left out. Its PAW file is pslibrary's, regenerated by Quantum ESPRESSO 7.5's atomic code with an added f projector that was set by agreement with VASP.", "Holding 4f in the core can leave false steps in formation energy against La and Lu, which keep it in the valence. We haven't measured them in PBE+D3. A frozen 4f shell overstates the lanthanides' contraction. In our r²SCAN tests against measured cells, insulators' volumes were typically 2% too large with Pr or Nd and 1 to 2% too small with Dy to Tm, against 0.5% too large with Y, La or Lu."], "values": {"volume_Å3_per_atom": 11.91, "density_g_per_cm3": 6.92, "formation_energy_eV_per_atom": -2.41, "band_gap_eV": 0.6, "least_direct_gap_eV": 0.6, "magnetic_order_without_4f_moments": "antiferromagnetic", "net_spin_moment_without_4f_moments_μB_per_formula_unit": 0.0, "largest_atomic_spin_moment_without_4f_moments_μB": 3.54}, "structure": {"cell": {"a": 5.658, "b": 7.751, "c": 5.431}, "sites": [["Nd", "4c", 0.0584, 0.25, 0.4857], ["Fe", "4a", 0, 0, 0], ["O", "4c", 0.4752, 0.25, 0.5894], ["O", "8d", 0.2033, 0.5472, 0.7038]], "relaxed_in": "PBE+D3", "starting_structure": "a measured one from the Crystallography Open Database", "before_relaxation": {"space_group": "Pnma", "cell": {"a": 5.589, "b": 7.762, "c": 5.449}, "sites": [["Nd", "4c", 0.0491, 0.25, 0.4891], ["Fe", "4a", 0, 0, 0], ["O", "4c", 0.476, 0.25, 0.5866], ["O", "8d", 0.2051, 0.5459, 0.7045]]}}, "measured": ["Measured at 293 K: a = 5.589 Å, b = 7.762 Å and c = 5.449 Å (Streltsov and Ishizawa, Acta Crystallographica B, 1999; COD 2003124). The relaxed volume is 0.8% larger. In the measured cell, the relaxed fractional coordinates put every atom within 0.06 Å of its measured place."], "notes_on_the_results": {"notes": ["Relaxed NdFeO₃: space group Pnma, 20 atoms in the primitive cell, 11.91 Å³ per atom, 6.92 g/cm³", "Neighbours: Nd has 8 O at 2.35 to 2.72 Å [1 more O at 3.16 Å]. Fe has 6 O (2 at 2.00, 2 at 2.01 and 2 at 2.04 Å) [FeO₆ octahedron]. O1 has 2 Fe at 2.00 Å (151° apart) and 2 Nd at 2.35 and 2.42 Å. O2 has 2 Fe at 2.01 and 2.04 Å (151° apart) and 3 Nd (1 at 2.39, 1 at 2.58 and 1 at 2.72 Å). The shortest Nd–Fe distance is 3.16 Å, Nd–Nd 3.82 Å and Fe–Fe 3.88 Å.", "Formation energy: −2.410 eV per atom, from double hcp Nd (space group P6_3/mmc), ferromagnetic bcc Fe (space group Im-3m) and O₂ molecules.", "Magnetism: antiferromagnetic, with no net moment. Spins are opposed in all of the Fe–Fe pairs at 3.88 Å and in all at 3.92 Å. The spins form alternating (110) layers, 2.3 Å apart. The pairs that O bridges at over 140° are Fe–O–Fe at 3.88 Å (151°) and 3.92 Å (151°), all opposed. The moments within atomic spheres, whose radii are about 0.4 of each atom's shortest bond and so grow with it, are Fe ±3.54 μB. Nd's 4f moment is left out, since its 4f electrons are held in the core.", "This is the lowest state found from 31 collinear starts. On one structure close to the final one, rougher runs with fewer k-points give the states these energies in meV per Fe, by the share of Fe–Fe pairs that are opposed: this order (all at 3.88 Å and all at 3.92 Å), −189; none at 3.88 Å and all at 3.92 Å, −91; none at 3.88 Å and half at 3.92 Å, −33; half at 3.88 Å and half at 3.92 Å, −32; parallel, 0. With each relaxed and with the full k-points, this state lies 134 meV per Fe below parallel spins. The list leaves out further states, from −23 up. In the list, the states at −91, −33, −32 and 0 are metals.", "Band gap (PBE+D3): 0.60 eV, direct, at the zone-boundary point k = (0, 0.5, 0.5). Here k is in the reciprocal axes of the conventional cell."]}, "run_times": {"this_calculation": ["The learned potential PET-OMat, first guess at the structure, which DFT may not use (20 atoms): 13 s on 4 vCPUs (AMD EPYC).", "Our DFT code, PBE+D3 single point, 22 runs (20 atoms): from 7 s (90 k-points, light settings) to 27 s (72 k-points, spin-polarised, light settings) on 4 vCPUs (AMD EPYC), summing to 6.7 min.", "Our DFT code, PBE+D3 single point, 20 runs (spin-polarised): from 9 s (40 atoms, 45 k-points, light settings) to 56 s (20 atoms, 392 k-points) on 16 vCPUs, summing to 7.8 min.", "Our DFT code, PBE+D3 relaxation, 4 runs (20 atoms, spin-polarised): from 59 s (90 k-points, 8 steps) to 10 min (200 k-points, 9 steps) on 16 vCPUs, summing to 18 min.", "Our DFT code, PBE+D3 single point with band energies, 2 runs (20 atoms, 180 k-points, spin-polarised): 42 s (bands at 32 k-points) and 74 s (bands at 166 k-points) on 16 vCPUs (Intel Xeon).", "s-dftd3, D3 dispersion energies at several volumes (20 atoms): 1 s on 4 vCPUs (Intel Xeon).", "Together these used 7.8 vCPU-hours."]}}